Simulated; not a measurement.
{"formula": "Nb2Zn3Al", "space_group": "R-3m", "property": "orbital make-up of the electronic states", "method": {"name": "r²SCAN, with Löwdin's projections of the states", "program": "our DFT code", "known_error": "In our tests on 61 crystals, our DFT code and VASP agreed within 0.05 eV on a centre and 1 point on a share nine times in ten, but another choice of orbitals often changes a share by 10 to 60% of itself, and typically moves a centre by 0.1 eV, or by 0.3 for an early metal's d and 0.7 for a metal's p."}, "notes": ["Our DFT code projects the states on free atoms' orbitals, made orthogonal by Löwdin's method, and our own script averages over energy, so counts and shares are approximate.", "A shell's centre is the mean energy of the middle 80% of its filled states, over all its element's atoms, and its marks are the means around their 10% and 90% points. Its count includes its share of the bonds, so a formally empty shell has one too.", "In our tests against measurement (in arXiv:1505.05245 and arXiv:2007.11150), r²SCAN put the d states of Zn and Cd 1.6 to 3.2 eV too high.", "Energies are from the Fermi level, and states are counted down to −17 eV. A shell may have gaps between its marks, so its centre is a mean and needn't be a level. Weight in a distant band can pull a mark far out, and the centre too.", "Densities of states are of both spins, and are converged to about 5%, except beside narrow peaks and in dips. Those at the Fermi level are averaged over about 0.1 eV, so beside a steep edge they take in its tail.", "The rest of the states lies in shells that aren't named, such as most elements' outer s, or in no orbital, as between the atoms. Most metals' empty p shells aren't projected on, so their neighbours' counts and shares take in part of that weight."], "structure": {"cell": {"a": 5.003, "c": 12.418}, "sites": [["Nb", "6c", 0, 0, 0.3728], ["Zn", "9d", 0.5, 0, 0.5], ["Al", "3a", 0, 0, 0]], "relaxed_in": "r²SCAN", "starting_structure": "a calculated one from the Alexandria database"}, "values": {"filled_shells": {"Nb 4d": {"electrons_per_atom": 4.6, "centre_eV": -1.6, "lower_mark_eV": -4.9, "upper_mark_eV": -0.4}, "Zn 3d": {"electrons_per_atom": 9.9, "centre_eV": -7.51, "lower_mark_eV": -8.1, "upper_mark_eV": -7.0}, "Al 3p": {"electrons_per_atom": 3.0, "centre_eV": -3.43, "lower_mark_eV": -7.6, "upper_mark_eV": -0.8}}, "states_at_the_fermi_level_per_eV_per_atom": 0.5, "mean_states_per_eV_per_atom_in_ranges_from_the_fermi_level": {"−1.5 to 0 eV": 0.79, "−0.3 to 0 eV": 0.52, "0 to 0.3 eV": 0.41, "0 to 1.5 eV": 0.28}, "shares_at_the_fermi_level_percent": {"Nb 4d": 70, "Al 3p": 12, "Zn 3d": 2, "the rest": 16}, "states_at_the_fermi_level_per_eV_per_atom_of_its_element": {"Nb 4d": 1.06, "Zn 3d": 0.025, "Al 3p": 0.35}}, "ground_state": {"method": "r²SCAN", "program": "our DFT code", "energy_above_hull_meV_per_atom": 0, "magnetic_order": "none"}, "notes_on_the_results": {"notes": ["Within 1.5 eV of the Fermi level the density of states, per eV and atom and averaged over about 0.1 eV, is highest (1.35) at −0.70 eV. It stays above half of that from −1.18 to −0.53 eV. Within 1.5 eV of the Fermi level it is lowest (0.10) at +0.55 eV."]}, "run_times": {"this_property": ["Our DFT code, r²SCAN single point with density of states (6 atoms, 9×9×9 k-mesh, 16×16×16 k-mesh for the density of states): 11 s on 16 vCPUs (AMD EPYC)."]}}